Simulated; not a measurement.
{"material": "amorphous SiO₂/largely crystalline HfO₂ with an oxide layer of 50% Sc and 50% Zr", "family": "dipole layers between amorphous silica and largely crystalline hafnia", "design": {"dopant": "Sc", "codopant": "Zr", "share": 50}, "added_cations_1e14_per_cm2": {"Sc": 3.63, "Zr": 3.63}, "method": "Learned potentials made this structure. NEP89 quenched the two films, and PET-MAD relaxed them, and then, with every mass set to 25 u, melted the middle of the stack at 5000 K, held it at 3200 K for 4.5 ps, cooled it to 1400 K in 9 ps and then to 100 K, and relaxed it. r²SCAN at 500 eV (PAW, Γ point, dipole correction) then relaxed it for up to 12 steps, towards 0.12 eV/Å. Atoms tagged 0 stayed where the potentials put them, and those tagged 2 moved as one body. The undoped stacks' and crystalline oxides' values were calculated beforehand in the DFT code, with the same PAW files. A threshold shift is the vacuum step of a blank, which is the same stack with a layer of HfO₂, less this stack's.", "check_against_measurements": "This method missed its check: for six elements, differences between mean shifts were 0.32 V off, where 0.25 was allowed and predicting no change gives 0.44. That supports a large change's direction, and not its size. The other quantities are unchecked. Measured with Sc alone, in other stacks: −0.05 V for a whole film of its oxide, with fixed charge taken out (Adachi et al., ECS Transactions 11(4), 157, 2007). No measured shift was compared for Zr.", "limits": "There is no silicon channel, gate metal or fixed charge, and the layer was put at the interface by hand. The potentials have no explicit long-range electrostatics. PET-MAD's energies favour large dipoles more than r²SCAN's do, so it probably exaggerates differences between layers. The slab's free faces can set its gap. The melt's height is fixed by an assumed volume for each oxide, which the added thickness mostly repeats.", "note": "This is one small glass. Its step scatters from glass to glass by 0.6 to 1.2 V, depending on the layer, so only the mean of many is a prediction. A state's shares are as the DFT code divides it among the atoms, and another division would give other shares.", "zero_of_the_shifts": "The blank only adds HfO₂ to HfO₂, which should shift nothing, yet its vacuum step lies 0.26 ± 0.05 V from that of the stack with no layer, for an unknown cause. So the zero of these shifts is unsure by about that much, and those from the blank were mostly more negative than the measured ones. This layer's mean shift is negative from the blank and positive from the stack with no layer, so the calculation doesn't show which way it moves a threshold.", "threshold_shift_of_all_cells_V": {"mean": -0.01, "standard_error": 0.059, "cells": 127, "mean_from_the_stack_with_no_layer": 0.251}, "r2SCAN": {"vacuum_step_hafnia_less_silica_eV": -2.27, "slab_gap_eV": 3.893, "highest_filled_state_shares": {"O": 0.96, "Si": 0.03, "Hf": 0.0, "Sc": 0.01, "Zr": 0.0}, "lowest_empty_state_shares": {"O": 0.34, "Si": 0.0, "Hf": 0.18, "Sc": 0.08, "Zr": 0.4}, "threshold_shift_V": 0.409, "largest_force_left_eV_per_angstrom": 0.097, "dopants": {"Sc": {"effective_coordination_number": 5.03, "oxygen_bond_angstrom": 2.078, "share_of_its_oxygens_on_Si": 0.52, "share_of_its_oxygens_on_Hf": 0.48}, "Zr": {"effective_coordination_number": 5.27, "oxygen_bond_angstrom": 2.105, "share_of_its_oxygens_on_Si": 0.38, "share_of_its_oxygens_on_Hf": 0.67}}, "Si_O_Si_bridges": 38, "oxygens_on_one_Si": 20, "O_O_bonds": 0}, "structure_from_the_learned_potentials": {"cell_angstrom": [10.5, 10.5, 29.0], "elements": "O O O O Si O Si O O O O O Si O O Si Si Si O Si Si O O O Si O Si O O Si O O O Si O O O O O Si Si O O Si O O O O O Si Si O O O O O O Si Si O Si O O O Si Si O O Si O O Si O Hf Hf O O O O O O O O O O O O Hf O O Hf Hf O O O Hf Hf O O Hf O Hf Hf O Hf Hf Hf Hf O O Hf O Hf O O O O O O O O O O Hf O O O O Hf Hf Hf Hf O O O O Hf O Hf O O Hf O O O Sc Sc O O O O Sc O Sc O Zr Zr O O O Zr O O O O Zr", "tags": "0100111100100001010001101111000100100000111011001000101111110001101011012121122222111221122212221112111211211122221211112111212221121222222121111111111111111111111111", "positions_angstrom": [[7.958, 3.794, 7.855], [6.387, 8.605, 10.163], [5.118, 6.359, 5.555], [9.864, 5.05, 6.304], [2.928, 9.572, 9.835], [0.967, 2.881, 10.091], [4.46, 3.596, 10.469], [5.385, 9.696, 12.381], [9.252, 0.925, 8.006], [0.346, 1.408, 5.873], [5.32, 1.661, 14.724], [6.62, 9.999, 7.869], [1.799, 3.466, 8.817], [5.679, 4.941, 7.644], [5.818, 0.955, 5.696], [5.622, 8.52, 15.897], [1.825, 1.175, 6.551], [6.362, 8.544, 11.764], [1.164, 7.209, 6.762], [4.845, 2.131, 6.246], [5.746, 4.946, 6.011], [6.03, 3.616, 9.904], [6.603, 1.522, 12.685], [1.703, 10.051, 6.556], [1.02, 1.387, 10.782], [6.663, 5.03, 12.554], [9.444, 7.839, 12.43], [4.701, 4.155, 15.956], [5.318, 7.782, 7.884], [0.31, 5.913, 7.336], [3.46, 8.271, 6.21], [1.052, 1.686, 12.391], [8.858, 8.914, 9.035], [5.643, 9.071, 8.818], [3.106, 8.546, 11.036], [2.117, 8.838, 8.635], [7.311, 4.863, 5.546], [4.976, 3.59, 5.494], [1.847, 2.175, 7.839], [2.095, 8.552, 7.036], [9.216, 7.406, 9.65], [2.307, 2.823, 17.525], [7.84, 0.547, 10.414], [9.296, 1.217, 6.377], [0.482, 2.648, 14.958], [3.332, 3.72, 9.312], [4.357, 10.012, 9.136], [9.771, 6.56, 8.361], [5.416, 7.261, 12.155], [6.4, 3.652, 8.328], [5.002, 7.804, 6.284], [8.697, 2.614, 5.8], [10.135, 7.9, 10.961], [8.28, 0.032, 5.827], [8.67, 2.833, 11.532], [8.797, 0.456, 12.989], [4.318, 4.972, 11.304], [9.025, 0.031, 9.375], [8.102, 1.357, 11.838], [4.266, 5.732, 13.733], [6.719, 10.214, 6.231], [3.318, 1.574, 5.973], [5.481, 2.404, 7.756], [2.334, 0.499, 10.387], [1.385, 2.735, 13.603], [8.514, 4.124, 6.358], [10.324, 0.42, 10.294], [6.064, 8.851, 5.607], [6.904, 1.962, 14.278], [1.916, 7.425, 13.696], [1.253, 4.799, 8.068], [5.228, 5.646, 12.445], [6.21, 2.451, 21.682], [9.224, 9.76, 19.38], [7.674, 2.449, 23.074], [7.541, 4.248, 16.615], [7.337, 6.308, 18.246], [0.956, 5.952, 21.685], [0.957, 9.456, 21.682], [0.959, 2.455, 21.692], [8.932, 9.465, 21.484], [3.721, 7.705, 23.441], [7.973, 0.664, 18.842], [9.875, 5.093, 15.5], [5.087, 9.101, 17.361], [6.527, 4.197, 23.504], [3.684, 9.466, 21.485], [8.653, 9.844, 14.775], [2.518, 0.531, 16.039], [3.719, 4.203, 23.451], [5.097, 7.7, 21.975], [7.679, 5.948, 23.073], [4.588, 5.93, 17.69], [1.282, 7.704, 23.494], [8.935, 2.452, 21.492], [5.091, 0.702, 21.974], [3.777, 2.369, 15.96], [6.226, 6.946, 15.873], [9.561, 6.258, 12.93], [10.341, 0.704, 21.976], [4.917, 0.674, 19.867], [8.176, 6.318, 16.386], [1.056, 0.883, 17.313], [6.532, 7.699, 23.5], [3.596, 6.194, 19.379], [4.094, 9.405, 19.071], [7.679, 9.453, 23.071], [3.747, 2.183, 19.286], [10.278, 0.868, 19.914], [2.583, 8.02, 19.018], [2.429, 5.952, 23.071], [6.206, 9.451, 21.685], [2.428, 2.453, 23.079], [8.967, 4.203, 23.448], [10.47, 10.463, 15.642], [1.275, 0.702, 23.503], [4.997, 2.406, 17.732], [8.816, 8.112, 15.967], [1.857, 5.578, 18.512], [7.682, 3.348, 14.155], [8.966, 0.701, 23.449], [9.802, 7.684, 19.758], [4.568, 4.204, 19.694], [5.955, 4.334, 17.828], [6.524, 0.702, 23.5], [2.969, 10.089, 13.474], [3.717, 0.704, 23.447], [1.278, 4.206, 23.506], [10.344, 7.704, 21.972], [8.876, 2.425, 19.324], [8.807, 5.738, 19.438], [10.343, 4.201, 21.98], [7.49, 3.899, 19.275], [8.934, 5.954, 21.488], [8.971, 7.706, 23.441], [3.686, 5.949, 21.488], [2.428, 9.456, 23.069], [3.684, 2.456, 21.493], [5.091, 4.198, 21.979], [9.927, 5.977, 17.764], [6.208, 5.947, 21.689], [0.766, 5.828, 14.118], [4.935, 7.711, 19.896], [0.203, 9.637, 18.08], [2.612, 0.531, 18.754], [8.345, 4.801, 11.716], [9.005, 3.091, 15.57], [10.078, 4.149, 19.83], [6.649, 9.454, 15.097], [2.05, 5.22, 15.723], [2.962, 2.424, 14.03], [3.629, 8.243, 12.875], [7.849, 8.358, 12.428], [0.844, 7.652, 18.074], [4.217, 8.149, 15.086], [0.874, 4.438, 17.22], [1.487, 9.315, 14.827], [7.905, 1.242, 15.38], [1.519, 7.994, 16.26], [10.133, 8.745, 13.61], [4.391, 0.98, 12.877], [1.245, 4.275, 13.062], [8.25, 6.311, 10.361], [10.068, 2.582, 17.543], [4.245, 2.297, 11.42], [3.985, 6.08, 15.649]]}, "structure_after_r2SCAN": {"cell_angstrom": [10.5, 10.5, 29.0], "elements": "O O O O Si O Si O O O O O Si O O Si Si Si O Si Si O O O Si O Si O O Si O O O Si O O O O O Si Si O O Si O O O O O Si Si O O O O O O Si Si O Si O O O Si Si O O Si O O Si O Hf Hf O O O O O O O O O O O O Hf O O Hf Hf O O O Hf Hf O O Hf O Hf Hf O Hf Hf Hf Hf O O Hf O Hf O O O O O O O O O O Hf O O O O Hf Hf Hf Hf O O O O Hf O Hf O O Hf O O O Sc Sc O O O O Sc O Sc O Zr Zr O O O Zr O O O O Zr", "tags": "0100111100100001010001101111000100100000111011001000101111110001101011012121122222111221122212221112111211211122221211112111212221121222222121111111111111111111111111", "positions_angstrom": [[7.958, 3.794, 7.855], [6.435, 8.631, 10.13], [5.118, 6.359, 5.555], [9.864, 5.05, 6.304], [2.93, 9.578, 9.82], [0.997, 2.881, 10.102], [4.446, 3.708, 10.404], [5.425, 9.837, 12.286], [9.252, 0.925, 8.006], [0.346, 1.408, 5.873], [5.418, 2.011, 14.558], [6.62, 9.999, 7.869], [1.799, 3.466, 8.817], [5.679, 4.941, 7.644], [5.818, 0.955, 5.696], [5.685, 8.767, 15.736], [1.825, 1.175, 6.551], [6.406, 8.674, 11.723], [1.164, 7.209, 6.762], [4.845, 2.131, 6.246], [5.746, 4.946, 6.011], [6.022, 3.663, 9.899], [6.629, 1.712, 12.518], [1.703, 10.051, 6.556], [1.021, 1.388, 10.779], [6.516, 5.048, 12.546], [9.463, 7.972, 12.375], [4.713, 4.497, 15.764], [5.318, 7.782, 7.884], [0.31, 5.913, 7.336], [3.46, 8.271, 6.21], [1.04, 1.717, 12.391], [8.858, 8.914, 9.035], [5.643, 9.071, 8.818], [3.127, 8.526, 10.988], [2.117, 8.838, 8.635], [7.311, 4.863, 5.546], [4.976, 3.59, 5.494], [1.847, 2.175, 7.839], [2.095, 8.552, 7.036], [9.223, 7.404, 9.648], [2.357, 3.122, 17.356], [7.814, 0.582, 10.324], [9.296, 1.217, 6.377], [0.602, 2.798, 14.929], [3.334, 3.772, 9.242], [4.357, 10.012, 9.136], [9.771, 6.56, 8.361], [5.492, 7.381, 12.126], [6.4, 3.652, 8.328], [5.002, 7.804, 6.284], [8.697, 2.614, 5.8], [10.179, 7.928, 10.923], [8.28, 0.032, 5.827], [8.664, 2.948, 11.286], [8.806, 0.654, 12.854], [4.28, 5.122, 11.177], [9.03, 0.028, 9.351], [8.106, 1.493, 11.662], [4.116, 6.011, 13.567], [6.719, 10.214, 6.231], [3.318, 1.574, 5.973], [5.481, 2.404, 7.756], [2.328, 0.494, 10.385], [1.423, 2.845, 13.508], [8.514, 4.124, 6.358], [10.311, 0.43, 10.303], [6.064, 8.851, 5.607], [7.006, 2.213, 14.069], [1.918, 7.585, 13.614], [1.253, 4.799, 8.068], [5.155, 5.787, 12.349], [6.231, 2.777, 21.453], [9.259, 10.072, 19.146], [7.696, 2.774, 22.846], [7.559, 4.48, 16.358], [7.329, 6.532, 17.997], [0.978, 6.277, 21.456], [0.978, 9.782, 21.453], [0.981, 2.78, 21.463], [8.954, 9.79, 21.255], [3.742, 8.031, 23.212], [8.015, 0.969, 18.59], [9.947, 5.253, 15.371], [5.153, 9.369, 17.185], [6.548, 4.523, 23.275], [3.705, 9.791, 21.257], [8.7, 10.084, 14.615], [2.606, 0.809, 15.846], [3.74, 4.529, 23.223], [5.118, 8.025, 21.746], [7.701, 6.274, 22.845], [4.585, 6.276, 17.482], [1.303, 8.03, 23.265], [8.956, 2.778, 21.264], [5.112, 1.027, 21.745], [3.852, 2.694, 15.779], [6.29, 7.203, 15.662], [9.512, 6.426, 12.971], [10.362, 1.03, 21.748], [4.953, 0.991, 19.646], [8.224, 6.551, 16.148], [1.118, 1.182, 17.044], [6.554, 8.025, 23.271], [3.613, 6.53, 19.173], [4.112, 9.73, 18.862], [7.701, 9.779, 22.842], [3.784, 2.499, 19.062], [10.289, 1.185, 19.702], [2.602, 8.34, 18.846], [2.45, 6.277, 22.842], [6.228, 9.776, 21.456], [2.449, 2.778, 22.85], [8.988, 4.529, 23.219], [10.525, 10.7, 15.45], [1.296, 1.027, 23.274], [5.046, 2.725, 17.529], [8.879, 8.345, 15.789], [1.865, 5.894, 18.351], [7.942, 3.519, 13.837], [8.988, 1.027, 23.22], [9.813, 7.992, 19.536], [4.622, 4.538, 19.477], [5.984, 4.682, 17.602], [6.545, 1.027, 23.271], [3.013, 10.24, 13.33], [3.738, 1.03, 23.219], [1.3, 4.531, 23.277], [10.366, 8.03, 21.743], [8.89, 2.714, 19.109], [8.814, 6.029, 19.213], [10.364, 4.527, 21.751], [7.527, 4.199, 19.047], [8.955, 6.28, 21.259], [8.992, 8.031, 23.212], [3.708, 6.275, 21.259], [2.449, 9.782, 22.84], [3.705, 2.782, 21.264], [5.113, 4.524, 21.75], [9.928, 6.286, 17.554], [6.229, 6.273, 21.46], [0.81, 5.95, 13.957], [4.968, 8.033, 19.682], [0.253, 9.951, 17.879], [2.66, 0.836, 18.537], [8.277, 4.831, 11.81], [9.084, 3.304, 15.438], [10.116, 4.465, 19.587], [6.689, 9.722, 14.934], [2.043, 5.433, 15.582], [3.018, 2.625, 13.872], [3.686, 8.337, 12.803], [7.894, 8.54, 12.391], [0.868, 7.957, 17.889], [4.266, 8.402, 14.948], [0.873, 4.702, 17.112], [1.523, 9.524, 14.633], [7.951, 1.506, 15.225], [1.661, 8.258, 16.126], [10.185, 8.958, 13.466], [4.446, 1.129, 12.79], [1.202, 4.358, 12.921], [8.263, 6.348, 10.425], [10.091, 2.876, 17.37], [4.197, 2.417, 11.353], [3.895, 6.4, 15.508]]}, "run_times": ["melt and quench of 2 cells with the learned potential PET-MAD, 64 runs (166 atoms): 2,042 to 5,586 s each on 4 vCPUs (AMD EPYC, Intel Xeon).", "r²SCAN relaxation, 128 runs (166 atoms): 121 to 901 s each on 16 vCPUs (AMD EPYC, Intel Xeon).", "HSE06 single point, 4 runs (166 atoms): 577 to 1,641 s each on 16 vCPUs (AMD EPYC, Intel Xeon)."]}